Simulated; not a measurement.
{"formula": "ZrSe2", "space_group": "P-3m1", "property": "vacancy", "of": {"defect": "Se vacancy", "charge": 0}, "method": {"name": "r²SCAN+rVV10 supercell, relaxed in a fixed cell", "program": "dft", "known_error": "In 25 pure metals the vacancy's energy was 0.3 eV from the measured one on average and up to 1.1 eV off, and five vacancies other than O's in compounds with a gap were 0.2 to 1.1 eV too low; no alloy or metallic compound was checked, and of magnetic compounds only two oxides, whose O vacancies were 0.3 and 0.9 eV too high."}, "notes": ["It is in a supercell of 72 atoms that repeats every 12.4 Å.", "In the compound the chemical potential of Se is at most its element's, and wherever it is lower, the vacancy costs less by as much.", "This functional tends to spread electrons that may really be localised, with a distortion and a deep level, and no starting structure was made to localise one.", "Only the neutral defect was calculated, though in a crystal with a gap a charged one may cost less."], "caution": "Some of these results are doubtful; see the notes after them.", "values": {"formation_energy_with_its_atom_put_in_its_element_eV": 3.07, "the_same_with_no_atom_moved_eV": 3.99, "element_as": "trigonal Se (space group P3_121)", "change_of_net_moment_muB": 0.0}, "structure": {"cell": {"a": 3.788, "c": 6.183}, "sites": [["Zr", "1a", 0, 0, 0], ["Se", "2d", "1/3", "2/3", 0.2537]], "relaxed_in": "r²SCAN+rVV10", "starting_structure": "a calculated one from the Materials Project"}, "ground_state": {"method": "r²SCAN+rVV10", "program": "dft", "energy_above_hull_meV_per_atom": 0, "magnetic_order": "none"}, "notes_on_the_results": {"notes": ["Relaxing moves the nearest atoms: 3 Zr by 0.36 Å outwards on average.", "The crystal's gap in r²SCAN+rVV10 is 0.59 eV, and the vacancy leaves 2.0 electrons in the conduction band or near it. Electrons or holes crowd the band of so small a cell, and an estimate of that, 0.22 eV, has been taken off the energy. Even so, the vacancy's energy can lie 0.5 eV from a lone one's.", "A learned potential (PET-OMat) gave DFT its first guess, and found no other low minimum by pushing the atoms around this vacancy. From the undistorted crystal, DFT reached the same energy.", "The remaining notes are on the crystal's structure and ground state.", "At its size, the gap in r²SCAN+rVV10 is typically 20 to 40% too narrow, by our tests, and can be under half the real one."]}, "run_times": {"this_property": ["The learned potential PET-OMat, relaxations of a supercell with a vacancy (71 atoms, 1 defect position): 23 s on 16 vCPUs (Intel Xeon).", "r²SCAN+rVV10 relaxation in a fixed cell, 3 runs (2×2×2 k-mesh): from 4.5 min (72 atoms, 4 steps) to 8.0 min (71 atoms, 8 steps) on 16 vCPUs, summing to 20 min.", "r²SCAN+rVV10 single point, 6 runs (71 atoms): from 2.5 min to 5.8 min (both of those: 2×2×2 k-mesh, spin-polarised) on 16 vCPUs, summing to 23 min.", "r²SCAN+rVV10 single point, 2 runs (3 atoms): 3 s (192 k-points) and 4 s (648 k-points) on 4 vCPUs (AMD EPYC).", "Together these used 12 vCPU-hours.", "Its runs, timed or not, include those on the perfect crystal, but not any shared ones behind its element's energy."]}}